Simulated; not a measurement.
{"formula": "Na2Si2O5", "space_group": "P2_1/c", "property": "Seebeck coefficient against doping and temperature", "of": {"carriers": "holes"}, "method": {"name": "Boltzmann equation at a constant relaxation time, on HSE06's bands with spin–orbit coupling, as our own script fitted them to its levels and r²SCAN's", "program": "The DFT code and BoltzTraP2 26.3.1", "known_error": "In our only tests with gaps over 1 eV in r²SCAN, on three oxides and TiCoSb, whose gaps reach 2.2 eV, it fell short of all 14 measured coefficients, typically by a third. Our checks add no k-points between the lines that a note describes, so a value can occasionally be off by several times what they show, above all where many bands cross near an edge, as in a supercell."}, "notes": ["Each mass is that of one parabolic band with as many holes and the same conductivity or Seebeck coefficient.", "The values without an axis are for grains of all orientations side by side. In so low a symmetry the axes are the conductivity's principal ones, which are found anew at each doping and temperature.", "While one sign of carrier conducts, the coefficient depends on how the relaxation time changes with energy, and not on its length. The second set of values has scattering in proportion to the density of states, which in doped crystals missed measurements by more, nearly always falling short, and sometimes had the wrong sign.", "The highest power factor is sought among the dopings of 10¹⁷ to 10²¹ per cm³ that give the coefficient the carriers' own sign, and leave the Fermi level within 0.5 eV of the gap.", "Doping only moves the Fermi level in the static crystal's bands, which is crude at 10²¹ per cm³. Phonon drag and polarons are left out, and whether the crystal can be so doped or so heated isn't calculated.", "The remaining notes are on the crystal's structure and ground state.", "The gap in r²SCAN is typically 20 to 30% too narrow, by our tests."], "caution": "Some of these results are doubtful; see the notes after them.", "structure": {"cell": {"a": 8.109, "b": 4.835, "c": 12.255, "beta": 104.01}, "sites": [["Na", "4e", 0.1204, 0.2467, 0.0565], ["Na", "4e", 0.363, 0.7246, 0.5275], ["Si", "4e", 0.0975, 0.7031, 0.2232], ["Si", "4e", 0.4728, 0.6817, 0.8183], ["O", "4e", 0.0485, 0.1252, 0.7326], ["O", "4e", 0.1103, 0.7323, 0.5986], ["O", "4e", 0.2743, 0.7457, 0.8202], ["O", "4e", 0.4055, 0.244, 0.5629], ["O", "4e", 0.4837, 0.1469, 0.2865]], "relaxed_in": "r²SCAN", "starting_structure": "a measured one from the Crystallography Open Database"}, "values": {"net_doping_per_cm3": [1e+18, 1e+19, 1e+20, 1e+21], "seebeck_coefficient_microvolt_per_K": {"300 K": [801, 602, 404, 202], "600 K": [841, 642, 444, 244], "900 K": [860, 662, 463, 263]}, "seebeck_coefficient_with_scattering_by_density_of_states_microvolt_per_K": {"300 K": [829, 631, 432, 232], "600 K": [864, 666, 467, 266], "900 K": [877, 678, 480, 279]}, "seebeck_coefficient_by_axis_microvolt_per_K": {"best conducting": {"300 K": [null, null, null, null], "600 K": [null, null, null, null], "900 K": [null, null, null, null]}, "second": {"300 K": [793, 594, 395, 193], "600 K": [833, 635, 436, 237], "900 K": [854, 656, 458, 258]}, "third": {"300 K": [806, 608, 409, 210], "600 K": [859, 660, 462, 263], "900 K": [883, 684, 486, 286]}}, "conductivity_over_relaxation_time_1e18_per_ohm_m_s": {"300 K": [null, null, null, null], "600 K": [null, null, null, null], "900 K": [null, null, null, null]}, "conductivity_over_relaxation_time_by_axis_1e18_per_ohm_m_s": {"best conducting": {"300 K": [null, null, null, null], "600 K": [null, null, null, null], "900 K": [null, null, null, null]}, "second": {"300 K": [0.0028, 0.028, 0.28, 2.6], "600 K": [0.0021, 0.021, 0.21, 2.0], "900 K": [0.0017, 0.017, 0.17, 1.7]}, "third": {"300 K": [0.00067, 0.0067, 0.066, 0.63], "600 K": [0.00058, 0.0058, 0.058, 0.57], "900 K": [0.00054, 0.0054, 0.054, 0.54]}}, "fermi_level_below_the_valence_band_top_eV": {"300 K": [-0.2, -0.14, -0.08, -0.01], "600 K": [-0.43, -0.31, -0.19, -0.06], "900 K": [-0.67, -0.49, -0.31, -0.13]}, "conductivity_mass_in_electron_masses": {"300 K": [null, null, null, null], "600 K": [null, null, null, null], "900 K": [null, null, null, null]}, "seebeck_mass_in_electron_masses": {"300 K": [11, 11, 11, 9.7], "600 K": [7.4, 7.4, 7.3, 7.0], "900 K": [5.7, 5.7, 5.7, 5.4]}, "highest_power_factor_over_relaxation_time_1e10_W_per_m_K2_s": {"300 K": null, "600 K": null, "900 K": null}, "doping_at_that_power_factor_per_cm3": {"300 K": null, "600 K": null, "900 K": null}, "seebeck_coefficient_at_that_power_factor_microvolt_per_K": {"300 K": null, "600 K": null, "900 K": null}, "gap_of_these_bands_eV": 6.37}, "ground_state": {"method": "r²SCAN", "program": "dft", "energy_above_hull_meV_per_atom": 0, "magnetic_order": "none"}, "notes_on_the_results": {"notes": ["The holes are so heavy that they may hop rather than move in bands, which the calculation assumes.", "The bands are r²SCAN's, corrected by a fit to HSE06's own levels at 35 k-points. Near the edges the fit misses a point that is left out of it by about 1 meV, on average.", "The bands have a gap of 6.37 eV, against a gap of 5.26 eV in r²SCAN with spin–orbit coupling.", "Within 0.3 eV of their top, the valence bands have maxima at the zone-boundary point k = (0.5, 0.5, 0) (one valley, shared by 2 bands), at a point near k = (0.5, 0.26, −0.5) (2 valleys, 0.03 eV lower), at Γ (one valley, 0.05 eV lower), at the zone-boundary point k = (0.5, 0.5, −0.5) (one valley, shared by 2 bands, 0.11 eV lower) and further off at other points. Here k is in the reciprocal axes of the conventional cell. Valleys with a barrier of under 15 meV between them count as one. Where two bands cross, the interpolation can make the crossing look like a valley.", "The sums count the calculated bands' states within 1.2 eV of the band edges, with BoltzTraP2's limit on the Fermi function's argument (fd._FD_XMAX) set to 60. For the second set, our script finds the mean squared velocity at each energy in bins of 0.005 meV, on up to eight randomly shifted k-meshes.", "BoltzTraP2 interpolated the bands from 253 k-points that symmetry leaves distinct, and misses further points near the edges by about 3 meV. The crystal's lattice planes lie up to 11.9 Å apart, so each k-point near a band edge was put on a line of 12 across the zone, at right angles to those planes. As a check, the sums were repeated with lines of half as many, and with a Fourier series that is smoother from one line to the next, each time with other random shifts. That changes the given tables of Seebeck coefficients and conductivities by 4% or less, with a coefficient's size taken as at least 86 μV/K and at most 500. Any that it changes by over 5%, or doesn't give, is null, as is an axis's coefficient wherever its conductivity is. So is any mass or power factor that rests on one, or itself changes by over 10%, or whose best doping isn't settled."]}, "run_times": {"this_property": ["r²SCAN+SOC single point with band energies, 4 runs (36 atoms, 24 k-points): from 27 s (bands at 5 k-points) to 95 s (bands at 73 k-points) on 16 vCPUs (Intel Xeon), summing to 3.9 min.", "Gaussian-process model of a hybrid's correction to the bands, 3 runs: 1 to 2 s each on 4 vCPUs (AMD EPYC), summing to 4 s.", "HSE06+SOC single point with band energies, 4 runs (36 atoms, 8 k-points, light settings): from 1.9 min (bands at 6 k-points) to 2.5 min (bands at 9 k-points) on 32 vCPUs (Intel Xeon), summing to 8.8 min.", "r²SCAN+SOC single point with band energies, 3 runs (36 atoms, 24 k-points, bands at 61 k-points): 62 s to 7.0 min each on 16 vCPUs (Intel Xeon), summing to 9.5 min.", "BoltzTraP2, band interpolation and Boltzmann transport, 3 runs (36 atoms, 20 bands): from 21 s to 29 s (both of those: 253 irreducible k-points) on 4 vCPUs (AMD EPYC), summing to 74 s.", "BoltzTraP2, band interpolation and search for valleys (36 atoms, 20 bands, 76 irreducible k-points): 4 s on 4 vCPUs (AMD EPYC).", "Together these used 8.3 vCPU-hours."]}}